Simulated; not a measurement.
{"formula": "AlN", "space_group": "P6_3mc", "property": "a dopant's or impurity's charge states, levels and formation energy", "of": {"defect": "interstitial Ar"}, "series": ["Guests between the atoms in AlN (P6_3mc)", "Ar between the atoms in different crystals"], "results": {"r²SCAN": {"method": {"name": "r²SCAN supercell at one k-point, searched from several starting structures in PBEsol, corrected for its size, and set against HSE06's band edges, with the energies of the states that are stable or nearly so from a larger supercell of 156 atoms", "program": "VASP 6.6.1 for the supercells and the alignment of the band edges, and our DFT code for the host's permittivities, gap in HSE06 and competing phases, with our own scripts for the search, the relaxations and the size correction", "known_error": "As it's run here, against 10 measured levels of interstitials (all in Si or Ge), this method was 0.08 eV off on average, or 7% of the gap (18% at worst), where guessing mid-gap is 27% off. Any that it didn't find in the gap (2) count as at its edge. That passed our mark. The tests of the method as it's run here weren't blind: the calculation, and our rules for which values count, were refined after results on those cases had been seen, though nothing was fitted to them. Formation energies were checked only for 8 interstitial 3d metals in Si, and were 0.43 eV (16%) from measured ones on average, and mostly too low.", "formation_energies": "They are VASP's, all raised by 0.01 eV, which is our DFT code's difference from it on single points at a charge of 0, each with its own elements. That is because VASP's PAW files here are lighter."}, "values": {"host_band_gap_in_HSE06_eV": 5.6, "stable_charges": [2, 1, 0], "transition_levels": [{"charges": "+2/+1", "above_valence_band_eV": 1.18, "below_conduction_band_eV": 4.42}, {"charges": "+1/0", "above_valence_band_eV": 1.86, "below_conduction_band_eV": 3.74}], "formation_energy_with_fermi_level_at_valence_band_top_eV": {"+2": 7.49, "+1": 8.67, "0": 10.53}, "formation_energy_with_fermi_level_in_mid_gap_eV": 10.53, "growth_for_these_energies": {"favours_the_defect": "most", "chemical_potentials_from_elements_at_0_K_eV": {"Ar": 0.0}, "in_equilibrium_with": ["elemental Ar"]}, "unpaired_electrons": {"+2": 0, "+1": 1, "0": 0}, "capture_of_a_carrier": {"charge_before": 1, "captures": "electron", "zero_phonon_line_eV": 3.74, "relaxation_energy_eV": 1.07, "mean_phonon_energy_meV": 86, "huang_rhys_factor": 12.4, "classical_barrier_to_nonradiative_capture_eV": 1.68, "emission_peak_if_radiative_eV": 2.67, "emission_width_at_300_K_eV": 0.74}}, "bader_charges": {"method": "Bader's partition of r²SCAN's density in our DFT code, on VASP's structures and spins, in units of e. They are usually much smaller than formal charges.", "by_the_cell's_charge": {"+2": {"guest": -0.19, "nearest_neighbours": [{"element": "Al", "count": 3, "mean_charge": 2.5, "in_the_perfect_crystal": 2.5}, {"element": "N", "count": 3, "mean_charge": -2.16, "in_the_perfect_crystal": -2.5}]}, "+1": {"guest": -0.13, "nearest_neighbours": [{"element": "Al", "count": 1, "mean_charge": 2.51, "in_the_perfect_crystal": 2.5}, {"element": "N", "count": 1, "mean_charge": -1.9, "in_the_perfect_crystal": -2.5}]}, "0": {"guest": -0.2, "nearest_neighbours": [{"element": "Al", "count": 1, "mean_charge": 2.51, "in_the_perfect_crystal": 2.5}, {"element": "N", "count": 1, "mean_charge": -2.43, "in_the_perfect_crystal": -2.5}]}}}, "second_code": {"method": "Our DFT code repeated the stable states in r²SCAN as single points on VASP's structures and spins, with its own PAW files and its own energies of the elements. It then searched each for a lower electronic state, with the spin free and the atoms held. The structures, the band edges, any change in a larger supercell and any hydrogen-like estimate are taken from the first calculation, so those aren't checked.", "levels_above_valence_band": {"(+2/+1)": {"VASP_eV": 1.18, "dft_eV": 1.23, "difference_as_percent_of_the_gap": 0.9}, "(+1/0)": {"VASP_eV": 1.86, "dft_eV": 1.84, "difference_as_percent_of_the_gap": -0.3}}, "formation_energy_from_the_elements_in_mid_gap": {"VASP_eV": 10.52, "dft_eV": 10.53, "difference_as_percent": 0.1}, "search_by_charge": {"+2": "It found no state more than 0.05 eV lower.", "+1": "It found no state more than 0.05 eV lower.", "0": "It found no state more than 0.05 eV lower."}}, "g0w0": {"method": "Our DFT code ran G₀W₀ from r²SCAN, without spin–orbit coupling, on the host's own cell, with a k-mesh of 5×5×3, and on the defect's closed shells, with the supercell's 64 sites and one k-point. A closed shell's quasiparticle gives the level with the atoms held, and our own code corrects that for the cell's size, taking its charge as a point. VASP's energy of the relaxation that follows is added where an electron leaves, and subtracted where one arrives. A level that takes several electrons at once is the mean of its steps. These levels weren't converged in the cell's size or checked against measurements, and a d or f level can depend strongly on the functional from which G₀W₀ starts.", "host's_gap_eV": 6.4, "levels": {"(+2/+1)": {"r²SCAN's_level_as_percent_of_HSE06's_gap": 21, "G₀W₀'s_level_above_its_valence_band_eV": 1.58, "as_percent_of_its_gap": 25, "steps": [{"from_charge": 2, "to_charge": 1, "G₀W₀'s_level_with_the_atoms_held_eV": 4.86, "r²SCAN's_relaxation_energy_in_the_first_supercell_eV": 3.52, "change_in_a_larger_supercell_eV": 0.25}]}, "(+1/0)": {"r²SCAN's_level_as_percent_of_HSE06's_gap": 33, "G₀W₀'s_level_above_its_valence_band_eV": 1.81, "as_percent_of_its_gap": 28, "steps": [{"from_charge": 0, "to_charge": 1, "G₀W₀'s_level_with_the_atoms_held_eV": 0.7, "r²SCAN's_relaxation_energy_in_the_first_supercell_eV": 0.77, "change_in_a_larger_supercell_eV": 0.34}]}}}}, "HSE06": {"method": {"name": "HSE06 supercell at one k-point, with the atoms relaxed from where r²SCAN left them after a search in PBEsol, and corrected for its size, with r²SCAN's changes of energy in a larger supercell of 156 atoms", "program": "Our DFT code, after the semilocal runs in VASP 6.6.1, with our own scripts for the search, the relaxations and the size correction", "known_error": "As it's run here, against 9 measured levels of interstitials (all in Si or Ge), this method was 0.13 eV off on average, or 12% of the gap (28% at worst), where guessing mid-gap is 26% off. Any that it didn't find in the gap (2) count as at its edge. That missed our pass mark, since it lacked over a fifth of the levels. It gave no value for 1 more. The tests of the method as it's run here weren't blind: the calculation, and our rules for which values count, were refined after results on those cases had been seen, though nothing was fitted to them."}, "values": {"host_band_gap_eV": 5.6, "stable_charges": [2, 1, 0], "transition_levels": [{"charges": "+2/+1", "above_valence_band_eV": 1.32, "below_conduction_band_eV": 4.28}, {"charges": "+1/0", "above_valence_band_eV": 1.64, "below_conduction_band_eV": 3.95}], "capture_of_a_carrier": {"charge_before": 1, "captures": "electron", "zero_phonon_line_eV": 3.95, "relaxation_energy_eV": 1.22, "mean_phonon_energy_meV": 86, "huang_rhys_factor": 14.1, "classical_barrier_to_nonradiative_capture_eV": 1.53, "emission_peak_if_radiative_eV": 2.73, "emission_width_at_300_K_eV": 0.79}}}, "DD-RSH-CAM": {"method": {"name": "DD-RSH-CAM supercell at one k-point, with the atoms relaxed from where r²SCAN left them after a search in PBEsol, and corrected for its size, with r²SCAN's changes of energy in a larger supercell of 156 atoms", "program": "Our DFT code, after the semilocal runs in VASP 6.6.1, with our own scripts for the search, the relaxations and the size correction", "known_error": "As it's run here, against 9 measured levels of interstitials (all in Si or Ge), this method was 0.23 eV off on average, or 20% of the gap (54% at worst), and mostly too high, where guessing mid-gap is 26% off. Any that it didn't find in the gap (2) count as at its edge. That missed our pass mark, since it lacked over a fifth of the levels. It gave no value for 1 more. The tests of the method as it's run here weren't blind: the calculation, and our rules for which values count, were refined after results on those cases had been seen, though nothing was fitted to them."}, "values": {"host_band_gap_eV": 6.4, "stable_charges": [2, 1, 0], "transition_levels": [{"charges": "+2/+1", "above_valence_band_eV": 1.89, "below_conduction_band_eV": 4.51}, {"charges": "+1/0", "above_valence_band_eV": 2.3, "below_conduction_band_eV": 4.1}]}}}, "formation_energy_from_the_elements_in_mid_gap": {"about": "The guest comes from its element at 0 K, and any atom that it replaces returns to its own, so no compound limits their chemical potentials. The Fermi level is in the middle of HSE06's gap, and each method has its own lowest charge there. The elements have r²SCAN's structures and magnetic orders in each method, but for weak moments and moves worth under 0.05 eV, and any change that r²SCAN found in a larger supercell is added in each. Unless it's noted otherwise, the r²SCAN and rev-vdW-DF2 values are VASP's, shifted by our DFT code's difference from it on single points in r²SCAN. The HSE06 value comes from the same code and supercells as its levels, with no dispersion forces. The rev-vdW-DF2 value comes from single points in VASP on r²SCAN's structures and spins, at each charge within 0.5 eV of the lowest in r²SCAN. HSE06's and rev-vdW-DF2's formation energies haven't been checked against measurements.", "r²SCAN": {"program": "VASP, shifted towards our DFT code", "charge": 0, "energy_eV": 10.53}, "HSE06": {"program": "our DFT code", "charge": 0, "energy_eV": 10.47, "by_charge_with_fermi_level_at_valence_band_top_eV": {"+2": 7.51, "+1": 8.83, "0": 10.47}}, "rev-vdW-DF2": {"program": "VASP, shifted towards our DFT code", "charge": 0, "energy_eV": 10.16}, "agreement": {"on_the_sign": "they agree", "spread_eV": 0.37, "spread_as_percent_of_the_mean_size": 4}}, "explaining_quantities": {"about": "These are for the first supercell, and the charges that came out stable, except those whose energy is only an estimate. Each functional relaxes from the last one's structure, and stops once it's predicted to gain under 8 meV more (16 in r²SCAN, after its first step), so distances may be a few hundredths of an Å off its own minimum, or still the last one's. One k-point can split bonds that should be equal, by as much as 6% for a soft centre in a narrow gap, and so a splitting of that size doesn't show a real distortion. A guest's move off its site may be false too. Orbitals are Kohn–Sham ones at the supercell's one k-point, which misses the band edges, and count from that functional's own valence-band top with no correction for the cell's charge, so they aren't transition levels. The nearest atoms needn't all be bonded.", "host_band_edges_on_r²SCAN's_structure_with_the_mean_potentials_aligned": {"r²SCAN": {"valence_band_top_eV": 0.0, "conduction_band_bottom_eV": 4.91}, "HSE06": {"valence_band_top_eV": -0.65, "conduction_band_bottom_eV": 4.95}}, "host_static_permittivity_in_r²SCAN_principal_values": [7.8, 7.8, 9.2], "r²SCAN": {"moments_and_shares": "within VASP's atomic spheres", "by_charge": {"+2": {"nearest_atoms_Å": {"Al": [2.24, 2.39, 2.4], "N": [2.27, 2.6, 2.61, 2.78, 2.8]}, "largest_move_of_a_host_atom_Å": 1.47, "the_cell's_moment_μB": 0, "highest_filled_orbital": {"eV": 0.04, "percent_on_the_guest": 2}, "lowest_empty_orbital": {"eV": 4.08, "percent_on_the_guest": 8}}, "+1": {"nearest_atoms_Å": {"N": [2.05, 2.56, 2.58], "Al": [2.09]}, "largest_move_of_a_host_atom_Å": 1.15, "the_cell's_moment_μB": 1, "moment_on_the_guest_μB": 0.12, "highest_filled_orbital": {"eV": 0.12, "percent_on_the_guest": 12}, "lowest_empty_orbital": {"eV": 1.62, "percent_on_the_guest": 16}}, "0": {"nearest_atoms_Å": {"Al": [2.06], "N": [2.2, 2.57, 2.58]}, "largest_move_of_a_host_atom_Å": 1.18, "the_cell's_moment_μB": 0, "highest_filled_orbital": {"eV": 0.79, "percent_on_the_guest": 12}, "lowest_empty_orbital": {"eV": 5.54, "percent_on_the_guest": 1}}}}, "HSE06": {"moments_and_shares": "Hirshfeld's and Voronoi's, in our DFT code", "by_charge": {"+2": {"nearest_atoms_Å": {"Al": [2.25, 2.39, 2.4], "N": [2.27, 2.61, 2.62, 2.77, 2.79]}, "largest_move_of_a_host_atom_Å": 1.48, "the_cell's_moment_μB": 0, "highest_filled_orbital": {"eV": 0.04, "percent_on_the_guest": 1}, "lowest_empty_orbital": {"eV": 5.16, "percent_on_the_guest": 8}}, "+1": {"nearest_atoms_Å": {"N": [2.03, 2.57, 2.58], "Al": [2.1]}, "largest_move_of_a_host_atom_Å": 1.14, "the_cell's_moment_μB": 1, "moment_on_the_guest_μB": 0.13, "highest_filled_orbital": {"eV": 0.09, "percent_on_the_guest": 8}, "lowest_empty_orbital": {"eV": 2.61, "percent_on_the_guest": 12}}, "0": {"nearest_atoms_Å": {"Al": [2.07], "N": [2.19, 2.58, 2.59]}, "largest_move_of_a_host_atom_Å": 1.19, "the_cell's_moment_μB": 0, "highest_filled_orbital": {"eV": 0.75, "percent_on_the_guest": 9}, "lowest_empty_orbital": {"eV": 6.25, "percent_on_the_guest": 2}}}}, "DD-RSH-CAM": {"moments_and_shares": "Hirshfeld's and Voronoi's, in our DFT code", "by_charge": {"+2": {"nearest_atoms_Å": {"Al": [2.28, 2.39, 2.4, 2.84], "N": [2.3, 2.63, 2.64, 2.79, 2.8]}, "largest_move_of_a_host_atom_Å": 1.55, "the_cell's_moment_μB": 0, "highest_filled_orbital": {"eV": 0.31, "percent_on_the_guest": 1}, "lowest_empty_orbital": {"eV": 6.53, "percent_on_the_guest": 9}}, "+1": {"nearest_atoms_Å": {"N": [2.03, 2.56, 2.58], "Al": [2.09]}, "largest_move_of_a_host_atom_Å": 1.14, "the_cell's_moment_μB": 1, "moment_on_the_guest_μB": 0.13, "highest_filled_orbital": {"eV": 0.0, "percent_on_the_guest": 7}, "lowest_empty_orbital": {"eV": 4.01, "percent_on_the_guest": 12}}, "0": {"nearest_atoms_Å": {"Al": [2.06], "N": [2.19, 2.58, 2.59]}, "largest_move_of_a_host_atom_Å": 1.18, "the_cell's_moment_μB": 0, "highest_filled_orbital": {"eV": 0.69, "percent_on_the_guest": 8}, "lowest_empty_orbital": {"eV": 7.16, "percent_on_the_guest": 2}}}}}, "structure": {"host": {"relaxed_in": "r²SCAN", "relaxed_by": "our DFT code", "cell": {"a": 3.107, "c": 4.979}, "sites": [["Al", "2b", "1/3", "2/3", 0], ["N", "2b", "1/3", "2/3", 0.3816]], "starting_structure": "a measured one from the Crystallography Open Database"}, "defect_in_r²SCAN": {"supercell_vectors_Å": [[7.768, 2.691, -4.979], [-1.554, 8.072, -4.979], [7.768, 2.691, 4.979]], "the_16_nearest_atoms_from_the_guest_by_charge_Å": {"+2": [["Al", -0.33, -0.17, -2.21], ["N", -0.86, -0.46, 2.05], ["Al", 1.29, -1.23, 1.59], ["Al", -0.46, 1.73, 1.6], ["N", 1.27, -1.12, -1.98], ["N", -0.35, 1.68, -1.97], ["N", 1.11, 2.44, 0.75], ["N", 2.69, -0.24, 0.74], ["Al", -2.23, -1.26, 1.27], ["N", -1.92, -1.08, -1.9], ["Al", 1.17, 2.5, -1.21], ["Al", 2.75, -0.21, -1.22], ["N", 1.19, -2.85, 0.71], ["N", -1.9, 2.47, 0.7], ["Al", 1.21, -2.85, -1.23], ["Al", -1.88, 2.48, -1.24]], "+1": [["N", -0.04, -0.06, 2.05], ["Al", -0.04, -0.05, -2.09], ["N", -0.05, 1.83, -1.79], ["N", 1.58, -0.99, -1.78], ["Al", -0.05, 1.84, 1.84], ["N", -1.65, -0.97, -1.77], ["Al", 1.61, -1.01, 1.83], ["Al", -1.68, -0.99, 1.83], ["N", 1.45, 2.58, 0.97], ["Al", 1.47, 2.61, -0.98], ["N", -1.54, 2.59, 0.97], ["N", 3.02, -0.08, 0.97], ["Al", 3.04, -0.08, -0.98], ["Al", -1.56, 2.62, -0.98], ["N", -3.08, -0.07, 0.97], ["N", -1.57, -2.66, 0.97]], "0": [["Al", -0.02, 0.0, -2.06], ["N", -0.01, -0.01, 2.2], ["N", 1.62, -0.95, -1.76], ["N", -0.03, 1.88, -1.76], ["N", -1.65, -0.93, -1.76], ["Al", 1.58, -0.93, 1.91], ["Al", -0.03, 1.83, 1.91], ["Al", -1.61, -0.91, 1.91], ["Al", 1.48, 2.64, -0.93], ["N", 1.46, 2.62, 1.03], ["Al", -1.56, -2.62, -0.93], ["Al", 3.06, -0.04, -0.93], ["N", -1.56, -2.6, 1.03], ["Al", -1.53, 2.66, -0.92], ["N", -1.52, 2.63, 1.03], ["Al", 1.55, -2.65, -0.93]]}}}, "notes": {"on all the methods": ["Where this defect is positive, the Ar atom itself probably stays neutral, and the carriers lie mostly on the host's atoms, so those levels aren't Ar's own. It wasn't tested whether the same distortion would hold them without the Ar, and no barrier to it was calculated.", "Charges from +2 to −2 were calculated, in a supercell of 64 atoms whose images lie 9.6 Å apart. There, at one mean-value k-point, away from Γ, VASP relaxed 55 defect structures with PBEsol, and then, with r²SCAN, the best at each charge that the defect held. A relaxation stops, often at its first step in the second functional, once it is predicted to gain under 4 meV more in the first or 8 meV in the second (16 after its first step), and that gain is counted. One that runs out of steps may have up to 50 meV left. The size correction (after Kumagai and Oba) uses a static permittivity of 7.8 to 9.2 by axis. Of the structures in PBEsol, 36 began from random places, at charges of +2, +1 and 0. Where PBEsol left other forms near the best there, the lowest few were relaxed in r²SCAN too. Last, five in PBEsol began from the best structure of a nearby charge. That stage, with its finds carried to nearby charges, lowered the first supercell's own state by 0.39 eV at +2. Since the first supercell's size can decide between close structures, two more of them, at charges of +1 and 0, were relaxed in r²SCAN in a larger one too. No clearly lower state came of that.", "Only its likeliest places and some random ones were calculated, so a lower one may have been missed.", "A guest that takes a host atom's site, and leaves that atom between the others, can count as this defect too, but the search often misses such forms. The values aren't compared with those of the two as separate defects, which may cost less.", "At a charge of 0 the larger supercell changed the energy by far more than is usual, so the two cells may have relaxed to different structures, and the energies and levels there are less sure.", "Only the nearest neighbours are listed, so longer bonds may be left out.", "Every value leaves out spin–orbit coupling, which in r²SCAN hardly changes the host's gap.", "The host was relaxed with its symmetry kept. On a coarser k-mesh that both codes took, VASP's gap with the supercell's PAW files differs from our DFT code's in HSE06 by −0.013 eV (−0.2%), and in DD-RSH-CAM by −0.056 eV (−0.9%). The conduction-band bottom is set by our DFT code's gap, so depths below it from VASP's cells would change by as much against VASP's own.", "DD-RSH-CAM's share of exact exchange comes from the electronic permittivity in r²SCAN, and wasn't made self-consistent. Fitted to the screening in the random-phase approximation on r²SCAN's bands, its inverse range is 1.43 Å⁻¹.", "The search can still miss a lower structure. In 91 settled defects of a random sample, twelve further random starting structures at each charge that they held lowered the least energy at some Fermi level by over 0.1 eV in 11, in r²SCAN's first supercell. The median of those falls was 0.4 eV (17% of the gap), and the largest 1.9 eV. Counting unstable charges too, 27 of 424 states fell by over 0.1 eV. This record's values include no such further random structures.", "At a charge of +2, the stage with random starts replaced the search's earlier state, for a gain of under 0.5 eV. That earlier state didn't go on to any larger supercell or hybrid, where it could be the lower. ", "To scale any error here, 0.1 eV is 1.8% of this crystal's gap in HSE06. The tests and other runs of ours that the methods' notes cite mostly used earlier builds of the programs."], "on r²SCAN": ["Aligned by the mean electrostatic potential, HSE06's valence-band top lies 0.65 eV below r²SCAN's, and its conduction-band bottom 0.04 eV above r²SCAN's, whose gap is 4.91 eV with the supercell's settings. Unless it is said below, a deep level stays put while those edges move, so its depth changes by that edge's shift.", "With r²SCAN, VASP also relaxed the states that are stable or nearly so in a larger supercell, of 156 atoms whose images lie 12.3 Å apart, and corrected them likewise. That changed their energies by −0.13 eV at +2, +0.12 eV at +1 and +0.47 eV at 0. The results include those changes, while the structures are the first cell's. Any other charge takes the change of the nearest one that was repeated. Counting from the valence-band top, the first cell alone gave (+2/+1) at 0.93 eV; (+1/0) at 1.51 eV. A still larger cell might move (+2/+1), (+1/0) and the formation energy by up to as much again, either way.", "At a charge of 0, it has 1 Al at 2.06 Å and 1 N at 2.20 Å, and one N atom has moved 1.2 Å away from it. At a charge of +1, with one unpaired electron and 58% of the atoms' spin on one N, it has 1 N at 2.05 Å and 1 Al at 2.09 Å, and one Al atom has moved 1.1 Å away from it. At a charge of +2, it has 3 Al at 2.24 to 2.40 Å and 3 N at 2.27 to 2.61 Å, and one N atom has moved 1.5 Å away from it, and two N have formed a bond of 1.66 Å.", "At a charge of +1 the defect can capture an electron from the conduction-band bottom, which frees 3.74 eV. The atoms then move, by 1.3 amu^½ Å in mass-weighted distance, and give 1.07 eV to phonons, so the emission peaks at 2.67 eV. That relaxation includes its change of +0.06 eV from the first supercell to the larger one in r²SCAN, since that cell changed the two charges' energies unequally. Of the first supercell's 1.01 eV, 0.25 eV is the correction for the cell's size, mostly for the ions' polarisation beyond it. The motion and its forces are only those within the cell. By the forces that set off that motion, the phonons' mean energy is 86 meV, and so the Huang–Rhys factor is 12. That makes the band 0.71 eV wide at half its height in the cold, and 0.74 eV at 300 K. The two states' parabolas cross 1.7 eV up, which is the classical barrier to capture without light. Any error in HSE06's gap passes into these energies. Stiff modes rule the phonons' mean energy, so the Huang–Rhys factor is a lower bound. In our tests of an earlier version of this method in GaN, emission peaks were 0.15 to 0.9 eV too low, or 4 to 26% of its gap.", "With the Fermi level at the valence-band top, the formation energy is 19.05 eV at a charge of −1 and 25.35 eV at −2. By these runs those charges are never stable, and in a larger cell the defect may not keep them.", "The size correction reaches 1.6 eV in the first supercell, so the energy at a charge of +2 is less sure. HSE06 often makes so wide a gap too narrow, by a few tenths of an eV or, in the widest, by over 2 eV, so levels may lie further from one edge or both than is given, and one just inside the true gap may be missed. The edges' error also passes into the formation energies of charged states, and of those with a shallow or localised carrier.", "The chemical potentials rest on energies at 0 K in r²SCAN, by our DFT code, of the elements, the host and any competing phases, each relaxed within its symmetry and searched for lower magnetic states in small cells. Those phases were picked from lists of known and predicted crystals by earlier calculations and learned potentials' estimates, so one may have been missed. Unmeasured cells that seem to be only the host with a little of the guest weren't counted."], "on HSE06": ["Our DFT code then relaxed the perfect cell and five of the defect's structures in HSE06, on the same lattice. The perfect cell's atoms hardly moved. The valence-band top and the gap of 5.60 eV are HSE06's by our DFT code for the crystal's own cell, whose atoms were relaxed likewise, but on a k-mesh and with its symmetry kept. That hardly changed the gap.", "At each structure's end our DFT code searched for a lower electronic state, with the net spin free. The atoms were held in that search, so it can miss a state that is lower only once they have moved. For the states that count it found none more than 0.03 eV lower.", "With r²SCAN, VASP also relaxed the states that are stable or nearly so in a larger supercell, of 156 atoms whose images lie 12.3 Å apart, and corrected them likewise. That changed their energies by −0.13 eV at +2, +0.12 eV at +1 and +0.47 eV at 0. HSE06 wasn't run in that cell, and its energies at those charges are given the same changes. A still larger cell might move a level by up to as much again, either way. Any other charge takes the change of the nearest one that was repeated.", "As the Fermi level rises through the gap, the defect's charge goes from +2 to +1, then 0. (+2/+1) lies 1.32 eV above the valence-band top and 4.28 eV below the conduction-band bottom. (+1/0) lies 1.64 eV above the valence-band top and 3.95 eV below the conduction-band bottom. No negative state was found to be stable in the gap.", "Counting from the valence-band top, the study from r²SCAN's energies, in the same gap, has (+2/+1) at 1.18 eV; (+1/0) at 1.86 eV.", "At a charge of 0, it has 1 Al at 2.07 Å and 1 N at 2.19 Å, and one N atom has moved 1.2 Å away from it. At a charge of +1, with one unpaired electron and 54% of the atoms' spin on one N, it has 1 N at 2.03 Å and 1 Al at 2.10 Å, and one Al atom has moved 1.1 Å away from it. At a charge of +2, it has 3 Al at 2.25 to 2.40 Å and 3 N at 2.27 to 2.62 Å, and one N atom has moved 1.5 Å away from it, and two N have formed a bond of 1.65 Å.", "The defect's own relaxation in HSE06 gained 0.02 eV at +2, 0.01 eV at +1, 0.00 eV at 0, 0.01 eV at −1 and 0.02 eV at −2.", "At a charge of +1 the defect can capture an electron from the conduction-band bottom, which frees 3.95 eV. The atoms then move, by 1.3 amu^½ Å in mass-weighted distance, and give 1.22 eV to phonons, so the emission peaks at 2.73 eV. That relaxation includes its change of +0.06 eV from the first supercell to the larger one in r²SCAN, since that cell changed the two charges' energies unequally. Of the first supercell's 1.16 eV, 0.25 eV is the correction for the cell's size, mostly for the ions' polarisation beyond it. The motion and its forces are only those within the cell. By the forces that set off that motion, the phonons' mean energy is 86 meV, and so the Huang–Rhys factor is 14. That makes the band 0.76 eV wide at half its height in the cold, and 0.79 eV at 300 K. The two states' parabolas cross 1.5 eV up, which is the classical barrier to capture without light. Any error in HSE06's gap passes into these energies. Stiff modes rule the phonons' mean energy, so the Huang–Rhys factor is a lower bound. This hybrid's light, as it's calculated here, wasn't checked against measurement.", "HSE06 often makes so wide a gap too narrow, by a few tenths of an eV or, in the widest, by over 2 eV, so levels may lie further from one edge or both than is given, and one just inside the true gap may be missed.", "The search can miss holes that are trapped on separate anions, and the hybrid was given a further start for them only where its notes say so, on one choice of atoms. So a state with several holes may lie lower than any here, by some tenths of an eV or more, which would move or add levels on the valence band's side."], "on DD-RSH-CAM": ["Our DFT code then relaxed the perfect cell and five of the defect's structures in DD-RSH-CAM, on the same lattice. The perfect cell's atoms hardly moved. The valence-band top and the gap of 6.40 eV are DD-RSH-CAM's by our DFT code for the crystal's own cell, whose atoms were relaxed likewise, but on a k-mesh and with its symmetry kept. That hardly changed the gap. DD-RSH-CAM's share of exact exchange falls from 100% at short range to 24% at long range, which is the inverse of the crystal's electronic permittivity, and is half way between at 0.3 Å.", "At each structure's end our DFT code searched for a lower electronic state, with the net spin free. The atoms were held in that search, so it can miss a state that is lower only once they have moved. For the states that count it found none more than 0.03 eV lower.", "With r²SCAN, VASP also relaxed the states that are stable or nearly so in a larger supercell, of 156 atoms whose images lie 12.3 Å apart, and corrected them likewise. That changed their energies by −0.13 eV at +2, +0.12 eV at +1 and +0.47 eV at 0. DD-RSH-CAM wasn't run in that cell, and its energies at those charges are given the same changes. A still larger cell might move a level by up to as much again, either way. Any other charge takes the change of the nearest one that was repeated.", "As the Fermi level rises through the gap, the defect's charge goes from +2 to +1, then 0. (+2/+1) lies 1.89 eV above the valence-band top and 4.51 eV below the conduction-band bottom. (+1/0) lies 2.30 eV above the valence-band top and 4.10 eV below the conduction-band bottom. No negative state was found to be stable in the gap.", "Counting from the valence-band top, the study from r²SCAN's energies, in HSE06's gap of 5.6 eV, has (+2/+1) at 1.18 eV; (+1/0) at 1.86 eV. That puts (+2/+1) 4.42 eV and (+1/0) 3.74 eV below HSE06's conduction-band bottom.", "At a charge of 0, it has 1 Al at 2.06 Å and 1 N at 2.19 Å, and one N atom has moved 1.2 Å away from it. At a charge of +1, with one unpaired electron and 58% of the atoms' spin on one N, it has 1 N at 2.03 Å and 1 Al at 2.09 Å, and one Al atom has moved 1.1 Å away from it. At a charge of +2, it has 3 Al at 2.28 to 2.40 Å and 3 N at 2.30 to 2.64 Å, and one N atom has moved 1.6 Å away from it, and two N have formed a bond of 1.60 Å.", "The defect's own relaxation in DD-RSH-CAM gained 0.05 eV at +2, 0.02 eV at +1, 0.01 eV at 0, 0.02 eV at −1 and 0.02 eV at −2.", "At a charge of +1 the defect can capture an electron from the conduction-band bottom, which frees 4.10 eV. That relaxation includes its change of +0.06 eV from the first supercell to the larger one in r²SCAN, since that cell changed the two charges' energies unequally. Of the first supercell's 1.28 eV, 0.25 eV is the correction for the cell's size, mostly for the ions' polarisation beyond it. The motion and its forces are only those within the cell. By the forces that set off that motion, the phonons' mean energy is 86 meV, and so the Huang–Rhys factor is 16. That makes the band 0.80 eV wide at half its height in the cold, and 0.83 eV at 300 K. The two states' parabolas cross 1.4 eV up, which is the classical barrier to capture without light. Any error in DD-RSH-CAM's gap passes into these energies. Stiff modes rule the phonons' mean energy, so the Huang–Rhys factor is a lower bound. This hybrid's light, as it's calculated here, wasn't checked against measurement.", "The search can miss holes that are trapped on separate anions, and the hybrid was given a further start for them only where its notes say so, on one choice of atoms. So a state with several holes may lie lower than any here, by some tenths of an eV or more, which would move or add levels on the valence band's side."]}, "run_times": ["HSE06 single point, with a search for lower states, in our DFT code, 2 runs (64 to 65 atoms): 70 to 76 s each on 8 vCPUs (AMD EPYC).", "HSE06 relaxation, with a search for lower states, in our DFT code, 5 runs (64 to 65 atoms): 37 to 297 s each on 8 vCPUs (AMD EPYC, Intel Xeon).", "HSE06 band edges of the host in our DFT code, 2 runs (4 atoms): 5 to 7 s each on 16 vCPUs (AMD EPYC, Intel Xeon).", "HSE06 relaxation of the host's own cell in our DFT code (4 atoms): 16 s on 8 vCPUs (Intel Xeon).", "HSE06 relaxation, with a search for lower states, in our DFT code (65 atoms): 12 s on one H200.", "DD-RSH-CAM single point, with a search for lower states, in our DFT code, 2 runs (64 to 65 atoms): 51 to 127 s each on 8 vCPUs (AMD EPYC).", "DD-RSH-CAM relaxation, with a search for lower states, in our DFT code, 6 runs (64 to 65 atoms): 60 to 417 s each on 8 vCPUs (AMD EPYC, Intel Xeon).", "DD-RSH-CAM band edges of the host in our DFT code (4 atoms): 6 s on 16 vCPUs (AMD EPYC).", "DD-RSH-CAM relaxation of the host's own cell in our DFT code (4 atoms): 20 s on 8 vCPUs (Intel Xeon).", "HSE06 single point of a reference in our DFT code (1 atoms): 11 s on 8 vCPUs (AMD EPYC).", "r²SCAN single point, with a search for lower states, in our DFT code, 4 runs (64 to 65 atoms): 20 to 46 s each on 8 vCPUs (AMD EPYC, Intel Xeon).", "r²SCAN single point of a reference in our DFT code (1 atoms): 6 s on 8 vCPUs (AMD EPYC).", "G₀W₀ of the host in our DFT code (4 atoms): 4 s on 16 vCPUs (AMD EPYC).", "G₀W₀ of a doped supercell in our DFT code, 2 runs (65 atoms): 21 to 95 s each on 16 vCPUs (AMD EPYC)."]}